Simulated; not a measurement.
{"formula": "LiSrAl3N4", "space_group": "P-1", "property": "the gap, split-off energies, and Rashba and valley splittings of an insulator", "method": {"name": "a study of the band edges with spin–orbit coupling, starting from the crystal as relaxed in r²SCAN", "program": "dft", "settings": {"functional": "r2SCAN"}, "run_in": "r²SCAN with spin–orbit coupling", "as_run": ["The DFT code calculated the crystal again in r²SCAN with spin–orbit coupling, self-consistently and with no atom moved."], "in_general": "The DFT code finds the band edges self-consistently with spin–orbit coupling, on the ground state's structure. A Rashba or other linear coefficient is half the slope at which the spins' branches part, from where time reversal joins them. In r²SCAN, split-off energies lie typically 5% under the measurements in Carrier and Wei (arXiv:cond-mat/0403409). One giant Rashba splitting matches Sakano's photoemission (arXiv:1205.3005). The gaps are too narrow. The DFT code gives the levels and spins. Our own scripts take their differences and slopes, and take the crystal field out of a split-off energy by Hopfield's model."}, "notes": ["The DFT code calculated the crystal again in r²SCAN with spin–orbit coupling, self-consistently and with no atom moved.", "The crystal has an inversion, which with time reversal keeps every level twofold, so no band's spins are split."], "values": {"band_gap_with_spin–orbit_coupling_in_r²SCAN_in_eV": 3.45, "split-off_energy_of_the_valence_edge_in_r²SCAN_in_eV": null, "spin_splitting_at_the_valence_edge_in_r²SCAN_in_meV": 0, "linear_coefficient_of_the_valence_edge's_spin_splitting_in_r²SCAN_in_eV_Å": 0, "share_of_Rashba's_pattern_in_the_valence_edge's_spins_in_r²SCAN_in_%": 0, "share_of_the_valence_edge's_spins_on_one_axis_in_r²SCAN_in_%": null, "overall_share_of_the_valence_edge's_spins_on_one_axis_in_r²SCAN_in_%": null, "split-off_energy_of_the_conduction_edge_in_r²SCAN_in_eV": null, "spin_splitting_at_the_conduction_edge_in_r²SCAN_in_meV": 0, "linear_coefficient_of_the_conduction_edge's_spin_splitting_in_r²SCAN_in_eV_Å": 0, "share_of_Rashba's_pattern_in_the_conduction_edge's_spins_in_r²SCAN_in_%": 0, "share_of_the_conduction_edge's_spins_on_one_axis_in_r²SCAN_in_%": null, "overall_share_of_the_conduction_edge's_spins_on_one_axis_in_r²SCAN_in_%": null, "valley_splitting_of_the_valence_edge_in_r²SCAN_in_meV": 0}, "structure": {"cell": {"a": 5.838, "b": 7.473, "c": 9.917, "alpha": 83.63, "beta": 76.83, "gamma": 79.59}, "sites": [["Li", "2i", 0.0313, 0.1738, 0.3881], ["Li", "2i", 0.2897, 0.3203, 0.8552], ["Sr", "2i", 0.4762, 0.1159, 0.1283], ["Sr", "2i", 0.4957, 0.366, 0.3727], ["Al", "2i", 0.031, 0.939, 0.1244], ["Al", "2i", 0.0524, 0.4543, 0.6232], ["Al", "2i", 0.0635, 0.7035, 0.8669], ["Al", "2i", 0.3216, 0.057, 0.6003], ["Al", "2i", 0.325, 0.5597, 0.1019], ["Al", "2i", 0.3318, 0.7915, 0.3525], ["N", "2i", 0.1144, 0.4171, 0.2202], ["N", "2i", 0.1263, 0.145, 0.9957], ["N", "2i", 0.1507, 0.6324, 0.4716], ["N", "2i", 0.1589, 0.9093, 0.7387], ["N", "2i", 0.3018, 0.7908, 0.1674], ["N", "2i", 0.331, 0.2952, 0.6438], ["N", "2i", 0.3373, 0.0228, 0.4117], ["N", "2i", 0.3488, 0.5686, 0.9075]], "relaxed_in": "r²SCAN", "starting_structure": "a calculated one from the Materials Project"}, "notes_on_the_results": {"notes": ["Band gap with the coupling: 3.45 eV, indirect, from a point near k = (0.12, 0.31, 0.5) to the zone-boundary point k = (0.5, 0.5, 0.5), against 3.45 eV without it. Here k is in the reciprocal axes of the conventional cell.", "Without the coupling, neither edge is a threefold level that lies clear of the other bands, so no split-off energy is given."]}, "run_times": {"this_calculation": ["r²SCAN+SOC single point with band energies (36 atoms, 30 k-points, with a search for the band edges over many further k-points): 41 s on 16 vCPUs (AMD EPYC)."]}}